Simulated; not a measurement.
{"formula": "MgPd3P2", "space_group": "C2/m", "property": "orbital make-up of the electronic states", "method": {"name": "r²SCAN, with Löwdin's projections of the states", "program": "our DFT code", "known_error": "In our tests on 61 crystals, our DFT code and VASP agreed within 0.05 eV on a centre and 1 point on a share nine times in ten, but another choice of orbitals often changes a share by 10 to 60% of itself, and typically moves a centre by 0.1 eV, or by 0.3 for an early metal's d and 0.7 for a metal's p."}, "notes": ["Our DFT code projects the states on free atoms' orbitals, made orthogonal by Löwdin's method, and our own script averages over energy, so counts and shares are approximate.", "A shell's centre is the mean energy of the middle 80% of its filled states, over all its element's atoms, and its marks are the means around their 10% and 90% points. Its count includes its share of the bonds, so a formally empty shell has one too.", "Energies are from the Fermi level, and states are counted down to −12 eV, or −17 for P 3p. A shell may have gaps between its marks, so its centre is a mean and needn't be a level. Weight in a distant band can pull a mark far out, and the centre too.", "Densities of states are of both spins, and are converged to about 5%, except beside narrow peaks and in dips. Those at the Fermi level are averaged over about 0.1 eV, so beside a steep edge they take in its tail.", "The rest of the states lies in shells that aren't named, such as most elements' outer s, or in no orbital, as between the atoms. Most metals' empty p shells aren't projected on, so their neighbours' counts and shares take in part of that weight."], "values": {"filled_shells": {"Pd 4d": {"electrons_per_atom": 9.2, "centre_eV": -3.85, "lower_mark_eV": -6.1, "upper_mark_eV": -1.9}, "P 3p": {"electrons_per_atom": 3.8, "centre_eV": -4.48, "lower_mark_eV": -6.9, "upper_mark_eV": -0.8}}, "states_at_the_fermi_level_per_eV_per_atom": 0.28, "mean_states_per_eV_per_atom_in_ranges_from_the_fermi_level": {"−1.5 to 0 eV": 0.43, "−0.3 to 0 eV": 0.3, "0 to 0.3 eV": 0.27, "0 to 1.5 eV": 0.3}, "shares_at_the_fermi_level_percent": {"Pd 4d": 41, "P 3p": 40, "the rest": 18}, "states_at_the_fermi_level_per_eV_per_atom_of_its_element": {"Pd 4d": 0.23, "P 3p": 0.33}}, "structure": {"cell": {"a": 16.537, "b": 3.702, "c": 9.793, "beta": 109.18}, "sites": [["Mg", "2a", 0, 0, 0], ["Mg", "4i", 0.1487, 0, 0.6882], ["Pd", "2d", 0, 0.5, 0.5], ["Pd", "4i", 0.0454, 0, 0.3117], ["Pd", "4i", 0.2327, 0, 0.3823], ["Pd", "4i", 0.3183, 0, 0.0499], ["Pd", "4i", 0.3798, 0, 0.8203], ["P", "4i", 0.1996, 0, 0.131], ["P", "4i", 0.367, 0, 0.5512], ["P", "4i", 0.4522, 0, 0.2283]], "relaxed_in": "r²SCAN", "starting_structure": "a calculated one from the Alexandria database"}, "ground_state": {"method": "r²SCAN", "program": "our DFT code", "energy_above_hull_meV_per_atom": 79, "magnetic_order": "none"}, "notes_on_the_results": {"notes": ["Within 1.5 eV of the Fermi level the density of states, per eV and atom and averaged over about 0.1 eV, is highest (0.58) at the lower end of that range. Within 1.5 eV of the Fermi level it is lowest (0.27) at +0.10 eV."]}, "run_times": {"this_property": ["Our DFT code, r²SCAN single point with density of states (18 atoms, 400 k-points, 2,268-point k-mesh for the density of states): 4.0 min on 16 vCPUs (Intel Xeon)."]}}